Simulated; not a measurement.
{"formula": "Cu2In2SeS3", "space_group": "C2", "property": "point defect", "of": {"defect": "Cr on Cu's site"}, "method": {"name": "HSE06 supercell at one k-point, with the atoms held where r²SCAN left them after a search in PBEsol, and corrected for its size", "program": "VASP 6.6.1, with our DFT code for the band gap and the permittivities, and pydefect 0.10.1 for the correction", "known_error": "Twelve levels of V to Ni in five semiconductors, none an oxide or halide, lay 0.2 eV too near the valence band on average and up to 0.75."}, "notes": ["Charges from +3 to −1 were calculated, in a supercell of 48 atoms whose images lie 10.5 Å apart. There, at one mean-value k-point, away from Γ, VASP relaxed 26 defect structures with PBEsol, and then, with r²SCAN, the best at each charge that the defect held. A relaxation stops, often at its first step in the second functional, once it is predicted to gain under 4 meV more in the first or 8 meV in the second, and that gain is counted. One that runs out of steps may have up to 50 meV left. The size correction (after Kumagai and Oba) uses a static permittivity of 11.1 to 11.9 by axis, from our DFT code's perturbation theory with r²SCAN. That functional gives this crystal a direct gap of only 0.29 eV, so the permittivity is a rough one, from a coarse k-mesh that avoids the points of high symmetry.", "Where Cr has a partly filled d or f shell, its levels are less sure, since its structures and spins are r²SCAN's, and a hybrid too can misplace such a shell.", "Only the nearest neighbours are listed, so longer bonds may be left out.", "The remaining notes are on the crystal's structure and ground state.", "r²SCAN puts Cu's and Ag's filled d levels too high, so such a compound's gap is typically 0.6 to 1.1 eV too narrow, and can close."], "values": {"host_band_gap_eV": 1.09, "stable_charges": [1, 0], "transition_levels": [{"charges": "+1/0", "above_valence_band_eV": 0.83, "below_conduction_band_eV": 0.26}]}, "structure": {"cell": {"a": 12.565, "b": 5.593, "c": 5.586, "beta": 116.28}, "sites": [["Cu", "4c", 0.1324, 0, 0.3984], ["In", "4c", 0.1263, 0.4805, 0.8717], ["Se", "2a", 0, 0.7727, 0], ["S", "2b", 0, 0.2086, 0.5], ["S", "4c", 0.25, 0.7368, 0.7243]], "relaxed_in": "r²SCAN", "starting_structure": "a calculated one from the Open Quantum Materials Database"}, "ground_state": {"method": "r²SCAN", "program": "our DFT code", "energy_above_hull_meV_per_atom": 3, "magnetic_order": "none"}, "notes_on_the_results": {"notes": ["VASP then ran HSE06 on four of the defect's structures and on the perfect cell, with the atoms held. Those are the states that were stable in r²SCAN or might become so, and the hybrid hasn't tested any other charge. The valence-band top is the perfect cell's highest level, moved by r²SCAN's step from its k-point to the true top, and the gap of 1.1 eV is HSE06's by our DFT code.", "As the Fermi level rises through the gap, the defect's charge goes from +1 to 0. (+1/0) lies 0.83 eV above the valence-band top and 0.26 eV below the conduction-band bottom. No negative state was found to be stable in the gap.", "Counting from the valence-band top, the study from r²SCAN's energies, in the same gap, has (+1/0) at 0.92 eV.", "At a charge of +1, with four unpaired electrons and 95% of the atoms' spin on one Cr, it has 3 S at 2.37 to 2.42 Å and 1 Se at 2.55 Å, where Cu had 3 S at 2.30 Å and 1 Se at 2.46 Å. At a charge of 0, with five unpaired electrons and 92% of the atoms' spin on one Cr, it has 3 S at 2.40 to 2.43 Å and 1 Se at 2.57 Å, where Cu had 3 S at 2.30 Å and 1 Se at 2.46 Å.", "In HSE06 some of the charge is in a band at a charge of +3 and +2, so those are left out."]}, "run_times": {"this_property": ["Our DFT code, r²SCAN single point (8 atoms, 48 k-points): 8 s on 4 vCPUs (AMD EPYC).", "Our DFT code, HSE06 single point (8 atoms, 100 k-points): 77 s on 16 vCPUs (AMD EPYC).", "Our DFT code, r²SCAN single point with band energies (8 atoms, 135 k-points, bands at 4 k-points): 17 s on 4 vCPUs (AMD EPYC).", "Our DFT code, r²SCAN DFPT permittivity and Born charges with their ground state (8 atoms, 48 k-points): 1.9 min on 16 vCPUs (AMD EPYC).", "Our DFT code, r²SCAN DFPT Γ-point phonons with their ground state (8 atoms, 48 k-points): 12 min on 16 vCPUs (AMD EPYC).", "pydefect, finite-size charge corrections, 29 runs: 1 to 2 s each on 4 vCPUs, summing to 55 s.", "Its runs, timed or not, include those on the perfect crystal, and the semilocal search for the defect's structures."]}}